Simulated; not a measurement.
{"formula": "Ca(AsF6)(BF4)", "space_group": "Pnma", "property": "refractive index and optical absorption", "method": {"name": "r²SCAN by independent particles, moved to HSE06's gap, without excitons, local fields, phonons or spin–orbit coupling", "program": "dft", "known_error": "In our tests on 54 crystals with direct gaps over 1.2 eV, it missed the refractive index measured below the gap by 3% on average, while Abbe numbers were about a quarter too high, and absorption near the edge was often only half the measured."}, "notes": ["The onsets rest on HSE06's gap, which is too narrow in such halides, and leave out excitons, which lower a real edge and so take back part of that error. In our tests on five, that gap lay from 1.5 eV under the measured edge of absorption to 0.3 above it.", "The remaining notes are on the crystal's structure and ground state.", "The gap of a halide in r²SCAN is typically 25 to 35% too narrow, by our tests."], "values": {"refractive_index_at_long_wavelengths": 1.4, "electronic_permittivity": 1.96, "refractive_index_at_589_nm": 1.41, "birefringence_at_long_wavelengths": 0.002, "birefringence_at_589_nm": 0.002, "abbe_number": 120, "onset_of_direct_absorption_at_1_per_μm_eV": 8.6, "onset_above_band_gap_eV": 0.66, "onset_of_direct_absorption_at_10_per_μm_eV": 9.03, "direct_absorption_at_589_nm_per_μm": 0, "efficiency_of_an_ideal_solar_cell_0.5_μm_thick_by_direct_absorption_percent": 0.0}, "structure": {"cell": {"a": 9.933, "b": 5.815, "c": 11.166}, "sites": [["Ca", "4c", 0.2323, 0.25, 0.115], ["B", "4c", 0.3612, 0.25, 0.4295], ["As", "4c", 0.4836, 0.25, 0.805], ["F", "4c", 0.0015, 0.25, 0.0704], ["F", "4c", 0.0815, 0.25, 0.8205], ["F", "4c", 0.3161, 0.25, 0.3108], ["F", "4c", 0.386, 0.25, 0.9336], ["F", "8d", 0.0843, 0.0365, 0.6309], ["F", "8d", 0.1207, 0.5385, 0.2438], ["F", "8d", 0.1875, 0.5554, 0.989]], "relaxed_in": "r²SCAN", "starting_structure": "a guess, made by putting other elements into another crystal's structure, and relaxing or resizing it with learned potentials"}, "ground_state": {"method": "r²SCAN", "program": "dft", "energy_above_hull_meV_per_atom": 0, "magnetic_order": "none"}, "notes_on_the_results": {"notes": ["Every transition is moved up by 1.61 eV, which makes the least direct gap 7.94 eV, as in HSE06. That is also its band gap.", "The transition across r²SCAN's least direct gap, at Γ, is forbidden or nearly so: its Kane energy 2|p|²/m is under 0.01 eV. The first transition at that point whose mean Kane energy is 1 eV or more lies 0.92 eV higher.", "Direct absorption that is under 1 per μm, but can still matter in a thick piece, begins at the least direct gap of 7.94 eV.", "Some polarisation reaches 1 per μm at 8.59 eV, and at 8.71 eV all of them do, a spread of 0.13 eV. By axis, it is first reached at 8.67 eV along a, 8.59 eV along b and 8.71 eV along c.", "Up to 15 eV, the mean ε₂, smoothed by 0.1 eV, has peaks of 1.0 at 9.4 eV, 3.0 at 13.6 eV and 1.7 at 14.4 eV."]}, "run_times": {"this_property": ["HSE06 single point with band energies (52 atoms, 8 k-points, bands at 4 k-points): 45 s on 16 vCPUs (AMD EPYC).", "r²SCAN single point with independent-particle optics (52 atoms, 45 k-points, 369 bands, k·p interpolation between the k-points): 63 s on 16 vCPUs (AMD EPYC).", "r²SCAN single point with independent-particle optics (52 atoms, 45 k-points, 1 k-point for the optics, 120 empty bands): 35 s on 16 vCPUs (AMD EPYC).", "Together these used 38 vCPU-minutes."]}}